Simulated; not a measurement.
{"formula": "RbCoPaS3", "space_group": "Cmcm", "property": "band gap", "method": {"name": "HSE06, without phonons or spin–orbit coupling", "program": "dft", "known_error": "We have no test on such magnets, and in our tests on four magnetic dioxides of actinides HSE06 missed the measured gap by 0.3 eV on average."}, "notes": ["The least direct gap is taken within one spin.", "HSE06 can open a false gap in a magnetic chalcogenide, pnictide or intermetallic compound of V, Cr, Fe, Co or Ni that is really a metal, or make a real gap far too wide: in one of our tests three times the measured one.", "HSE06 with spin–orbit coupling isn't set up here for magnets.", "Spin–orbit coupling, which is left out, splits a partly filled f shell, and may change this gap markedly.", "Coordinates of k are in the reciprocal axes of the conventional cell.", "The remaining notes are on the crystal's structure and ground state.", "Few compounds of Pa have been made, so a missing competing phase is likelier than usual.", "A partly filled 5f shell has several states in r²SCAN, and a calculation can end in one that is up to 0.1 eV per atom above the lowest, with another gap and another ranking of the magnetic orders.", "r²SCAN puts the filled 5f levels of protactinium too high and the empty ones too low, which can close a gap, and then makes its magnetic order unreliable.", "Without a U, r²SCAN can turn an insulating sulfide or selenide with moments into a metal, as r²SCAN did GaV₄S₈ in our tests, though most such metals had no gap in HSE06 either.", "r²SCAN can give a metal moments that are too large, or that the real one lacks, and can choose the wrong order.", "r²SCAN puts the magnetic metals Cr, Fe and Co too low in energy beside many of their compounds, so this crystal's energy above the hull may be too high."], "caution": "Some of these results are doubtful; see the notes after them.", "structure": {"cell": {"a": 3.835, "b": 15.104, "c": 10.115}, "sites": [["Rb", "4c", 0, 0.2602, 0.25], ["Co", "4c", 0, 0.5315, 0.25], ["Pa", "4a", 0, 0, 0], ["S", "4c", 0, 0.9399, 0.25], ["S", "8f", 0, 0.3801, 0.5671]], "relaxed_in": "r²SCAN", "starting_structure": "a calculated one from the Alexandria database"}, "values": {"band_gap_eV": 1.11, "gap_type": "indirect, but nearly direct", "valence_top_at": "Γ", "conduction_bottom_at": "zone-boundary point k = (0, 1, 0)", "least_direct_gap_eV": 1.13, "least_direct_gap_at": "Γ", "band_gap_with_spin_orbit_eV": null}, "ground_state": {"method": "r²SCAN", "program": "dft", "energy_above_hull_meV_per_atom": 11, "band_gap_eV": 0.0, "band_gap_with_spin_orbit_eV": 0.0, "magnetic_order": "ferrimagnetic", "kind_of_order_is_decided_in_this_method": false}, "notes_on_the_results": {"notes": ["Both edges belong to the minority spin.", "HSE06's state is the lower of two that were found with the d or f orbitals filled differently, by 15 meV per atom.", "The structure was relaxed as a metal's, since r²SCAN leaves it no gap.", "The remaining notes are on the crystal's structure and ground state.", "The ground state's moments on protactinium are the spins alone, without the orbital moments that spin–orbit coupling brings. The real moments on protactinium, and their order, may be quite different, or they may vanish.", "The magnetic order is undecided, since the lowest states are too close to rank with confidence."]}, "run_times": {"this_property": ["HSE06 single point with band energies (12 atoms, 81 k-points, bands at 11 k-points, spin-polarised): 33 min on 16 vCPUs (AMD EPYC).", "HSE06 single point with band energies (12 atoms, 81 k-points, bands at 11 k-points, spin-polarised): 14 min on 32 vCPUs (Intel Xeon).", "PBEsol+U single point, 2 runs (12 atoms, 10 k-points, spin-polarised): 15 to 96 s each on 4 vCPUs (AMD EPYC).", "PBEsol+U search for the lowest filling of the orbitals (12 atoms, 10 k-points, spin-polarised, light settings): 27 s on 4 vCPUs (AMD EPYC).", "Together these used 16 vCPU-hours."]}}